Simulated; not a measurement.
{"fragment": "Al(N(CH3)2)3Cl", "formula": "AlC6H18N3Cl", "face": "RuAl(100)", "about": "Part of a network of reactions for the thermal atomic layer deposition of RuAl on itself. The slab was cut from the crystal at rev-vdW-DF2's lattice (a = 2.993 Å), and is 8.8 Å thick, with its lowest 57% of atoms held and Al outermost. In rev-vdW-DF2 it had the lowest surface energy of 8 endings of 5 low-index faces that aren't polar, each in its smallest cell, at chemical potentials midway between those of the film's equilibria with its two neighbouring solids. In rev-vdW-DF2's tests of this slab with Cl, CO and an adatom, a finer k-mesh than the energies' moved an energy of adsorption by up to 0.02 eV (0.9%), a wider cell (where the site was the same) by 0.02 eV (0.9%), and more held layers by 0.02 eV (1.2%), where the percentages are of those energies' mean size.", "method": "Plane-wave PAW DFT. rev-vdW-DF2 made the structures and vibrations, from starts that learned potentials proposed, and r²SCAN+rVV10, optB88-vdW and RPBE are single points on those structures. optB88-vdW is close kin to rev-vdW-DF2, so their agreement shows little, and RPBE has no dispersion, so it binds large fragments too weakly. A star marks what is adsorbed. Each fragment is alone in its cell on a clean face, where a film that grows is crowded and rough. Energies are electronic, with no zero-point energy unless they say so. The slab is Al72Ru54, with its lowest 72 atoms held, in a cell of 1.61 nm² by 27.5 Å, with a dipole correction. Its k-mesh is 2×2 shifted for structures and 3×3 for energies, which are extrapolated from a Gaussian smearing of 0.2 eV. Each energy had a search for lower electronic states. rev-vdW-DF2's also tested for a magnet, and the other methods have spin only where it found one. Free molecules and solids were relaxed in rev-vdW-DF2 too, in cells and meshes of their own, and each method has one cutoff for them and the slab. Atoms count as bonded within 1.22 times the sum of their covalent radii plus 0.1 Å, and hollows of different stacking aren't told apart. Wavenumbers are with the slab held still, so by the reduced mass the stretch of a bond to one of its atoms is too low, by up to about half where that atom is much the lighter.", "search": "The learned potential PET-MAD relaxed 112 starts, which were made by docking it at random sites. It then tried 96 changes to the lowest. Another learned potential relaxed 144 more starts. DFT relaxed 2 of the proposed structures.", "known_errors": ["Against 9 binding energies of H, O and small molecules on Ru, Rh and Ir, derived from measurements, the mean absolute error was 0.33 eV (29% of the mean size) in rev-vdW-DF2, 0.49 (43%) in r²SCAN+rVV10, 0.33 (29%) in optB88-vdW and 0.29 (25%) in RPBE. In rev-vdW-DF2, all of them were too strong. RPBE's error is mostly that of NH₃ and two alkanes, which it binds too weakly or not at all. In rev-vdW-DF2, 7 differences between them of over 0.2 eV (0.61 on average) were 25% off, and 100% had the right sign. So rev-vdW-DF2 missed our pass mark (0.2 eV and 25%, with differences under 50% off and 85% right in sign). Trends between faces are barely tested. No measured case had a halogen, a precursor or a large ligand, or was on Mo or a compound.", "In all 26 whole reactions that were checked against tabulated enthalpies (of metal halides, carbonyls and RuO₄), all four methods put the way from the gaseous precursor to the film too far uphill, by a mean 1.6 to 1.9 eV a molecule (47% to 57% of the mean size). Their spread doesn't show this error, and how it's shared among the steps is unknown.", "A random 75 early fragments were searched again, about three times as hard and from another seed. In rev-vdW-DF2 that found a state over 0.1 eV lower (3% of a mean formation energy) in 6 of them, by at most 0.8 eV. The larger ones among them had had about 50 to 65 starts on PET-MAD, where later ones have 112."], "first_starts_that_became_something_else_on_PET-MAD": {"Al(N(CH3)2)3* + Cl*": 21, "Al(N(CH3)2)2Cl* + N(CH3)2*": 4}, "formation_energy_eV": {"reaction": "Al(solid) + 6 CH4(g) + 3 NH3(g) + HCl(g) → Al(N(CH3)2)3Cl* + 8 H2(g)", "rev-vdW-DF2": -0.06, "r²SCAN+rVV10": 0.44, "optB88-vdW": -0.59, "RPBE": 3.81, "range": "4.40 eV, 359% of their mean size (1.03 eV without RPBE)", "signs": "differ"}, "in_rev-vdW-DF2": {"bonded": "Al to 1 Al; N to 1 Al (×3)", "bonds_to_the_slab_Å": {"Al1–Al(s)": [3.0], "N6–Al(s)": [2.09], "N15–Al(s)": [2.07], "N24–Al(s)": [2.09]}, "own_bonds_Å": {"Al1–N6": 1.99, "C2–N6": 1.49, "N6–C7": 1.49, "Al1–N15": 1.92, "C11–N15": 1.48, "N15–C16": 1.48, "Al1–N24": 1.99, "C20–N24": 1.49, "N24–C25": 1.49, "Al1–Cl29": 2.2}, "bader_charge_e": -1.25, "bader_charges_e": {"Al1": 2.37, "C2": 0.28, "N6": -1.47, "C7": 0.28, "C11": 0.27, "N15": -1.5, "C16": 0.27, "C20": 0.28, "N24": -1.47, "C25": 0.28, "Cl29": -0.81}, "work_function_eV": {"clean": 3.39, "with_it": 3.34}, "largest_move_of_a_slab_atom_Å": 0.25, "poses_and_their_eV_above_it_on_the_structures_mesh": [["Al to 1 Al; N to 1 Al (×3)", 0.0], ["N to 1 Al (×2); Cl to 1 Al", 0.47]], "structure_Å": "Al1 0.00 0.00 2.67; C2 1.74 2.20 2.80; H3 0.97 2.79 2.28; H4 1.54 2.23 3.88; H5 2.70 2.71 2.59; N6 1.78 0.80 2.30; C7 2.92 0.19 3.05; H8 2.70 0.09 4.12; H9 3.81 0.84 2.92; H10 3.18 -0.79 2.64; C11 -1.15 -2.61 2.77; H12 -1.24 -2.49 3.87; H13 -2.08 -2.28 2.29; H14 -1.03 -3.69 2.55; N15 0.01 -1.87 2.23; C16 1.20 -2.58 2.76; H17 2.11 -2.22 2.28; H18 1.28 -2.46 3.86; H19 1.10 -3.66 2.54; C20 -1.78 2.18 2.81; H21 -1.58 2.21 3.89; H22 -1.02 2.79 2.29; H23 -2.76 2.66 2.61; N24 -1.79 0.78 2.30; C25 -2.92 0.14 3.04; H26 -3.16 -0.84 2.62; H27 -2.70 0.04 4.11; H28 -3.82 0.77 2.91; Cl29 0.00 0.03 4.87; Al(s) 0.00 -1.65 0.17; Al(s) 2.07 0.63 0.24; Al(s) -2.07 0.62 0.24"}, "run_times": ["a search for a fragment's poses with the learned potential PET-MAD (155 atoms): 2,563 s on 16 vCPUs (Intel Xeon).", "relaxations with a learned potential, and not DFT (155 atoms): 20 s on one shared H100.", "rev-vdW-DF2 relaxation of a slab, 3 runs (126 to 155 atoms): 84 to 1,216 s each on 16 vCPUs (AMD EPYC, Intel Xeon).", "rev-vdW-DF2 single point on a slab, with a search for lower electronic states, 3 runs (126 to 155 atoms): 52 to 741 s each on 16 vCPUs (AMD EPYC, Intel Xeon).", "r²SCAN+rVV10 single point on a slab, with a search for lower electronic states, 2 runs (126 to 155 atoms): 325 to 483 s each on 16 vCPUs (AMD EPYC, Intel Xeon).", "optB88-vdW single point on a slab, with a search for lower electronic states, 2 runs (126 to 155 atoms): 91 to 220 s each on 16 vCPUs (AMD EPYC, Intel Xeon).", "RPBE single point on a slab, with a search for lower electronic states, 2 runs (126 to 155 atoms): 62 to 63 s each on 16 vCPUs (AMD EPYC).", "rev-vdW-DF2 force constants of an adsorbate by finite differences in the DFT code, 5 runs (155 atoms): 848 to 2,218 s each on 16 vCPUs (AMD EPYC, Intel Xeon)."]}